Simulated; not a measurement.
{"material": "amorphous In₈₉Si₁₁ oxide", "family": "amorphous oxide semiconductors", "design": {"base": "In", "second": "Si", "second_percent": 11, "third": null, "third_percent": 0, "fourth": null, "fourth_percent": 0}, "nominal_atomic_percent": {"In": 34.83, "O": 60.86, "Si": 4.31}, "method": "One cell of this glass, which learned potentials quenched from the melt and DFT then relaxed. One cell's values scatter about the glass's. Springs kept the hot anions from pairing. So fast a quench leaves more disorder than a real glass has, and the composition may really crystallise or unmix. VASP then calculated the cells in r²SCAN+rVV10 at one k-point, without spin. A cell counts as relaxed if no force is over 0.15 eV/Å. A learned potential proposes how the ions follow a strain or a field, and directions in which it slides are pinned. That can leave one cell's modulus a fifth too high. The moduli are Voigt's averages, an upper bound. Neighbours are counted within 1.32 times the cation's usual distance to its three nearest anions, and their means are over the cations. The mean bond length averages each kind of bond's median. The formation energy is from the elements' crystals and molecules, whose runs had their own cutoff and k-meshes, with no correction. The electrons' responses are plain r²SCAN's. The spectrum is of independent electrons on a finer mesh, with the empty bands raised by HSE06's shift. Tauc's line is fitted where α is 30,000 to 200,000 per cm, and no gap is given where it ends well below the cells' lowest transitions. The index is at 633 nm, from ε∞ in a finite field, with that spectrum's dispersion.", "check_against_measurements": {"summary": "Against measurements on dense films and bulk glasses of oxides and oxynitrides, this method's mean error, and its root-mean-square error in a change, were: density 1% low and 5% (45 cases); Young's modulus 18% low and 21% (29 cases); index 1% high and 3% (34 cases); dielectric constant κ 3% low and 37% (76 cases); Tauc gap 13% low and 23% (31 cases, and 1 with no value). Over amorphous materials of all sorts, they were 1% high and 2% for 50 bond lengths, and 1% high and 13% for 53 coordination numbers. No formation energy or thermal conductivity was compared.", "properties": {"density": {"bar": "met", "least_change_taken_as_resolved": "12%"}, "Young's modulus": {"bar": "missed, with an error in a change of 21% (23% among films), against a bar of 11% and 64% for predicting no change", "least_change_taken_as_resolved": "26%"}, "refractive index": {"bar": "missed, with an error in a change of 4.1% among films, against a bar of 3.5% and 19% for predicting no change", "least_change_taken_as_resolved": "7%"}, "dielectric constant κ": {"bar": "missed, with an error in a change of 37% (45% among films), against a bar of 15% and 90% for predicting no change", "least_change_taken_as_resolved": "57%"}, "mean bond length": {"bar": "missed, with an error in a change of 2.7% among films, against a bar of 2% and 22% for predicting no change", "least_change_taken_as_resolved": "4%"}, "mean coordination number": {"bar": "missed, with an error in a change of 13% (15% among films), against a bar of 10% and 69% for predicting no change", "least_change_taken_as_resolved": "17%"}}}, "atoms_in_the_cell": {"In": 34, "O": 59, "Si": 4}, "density_g_per_cm3": 6.587, "youngs_modulus_gpa": 120.878, "mean_coordination": 5.526, "mean_bond_length_angstrom": 2.124, "formation_energy_ev_per_atom": -1.929, "bulk_modulus_gpa": 115.259, "shear_modulus_gpa": 45.607, "failures": [], "structure_from_the_learned_potential": {"cubic_cell_side_angstrom": 10.796, "positions_angstrom": {"In": [[0.064, 10.793, 5.658], [2.27, 0.406, 0.326], [9.421, 5.645, 1.307], [7.295, 10.368, 4.198], [10.784, 7.589, 7.324], [7.591, 1.402, 6.862], [0.14, 3.025, 0.148], [5.468, 4.005, 7.314], [6.762, 7.861, 1.911], [9.704, 0.163, 8.898], [5.681, 10.736, 10.147], [0.36, 8.65, 0.246], [1.456, 3.052, 3.071], [4.162, 7.963, 10.148], [5.143, 9.417, 7.115], [7.442, 2.539, 10.042], [1.702, 7.093, 3.583], [7.967, 8.103, 9.594], [4.344, 9.664, 3.151], [1.289, 5.703, 9.659], [5.043, 7.062, 4.71], [9.703, 8.128, 3.454], [10.364, 4.929, 5.44], [8.95, 4.901, 8.346], [1.44, 2.899, 7.285], [3.62, 3.226, 10.408], [7.919, 8.237, 6.375], [3.931, 1.323, 5.604], [3.383, 4.373, 4.939], [5.235, 2.102, 2.207], [8.849, 0.347, 1.215], [3.983, 5.805, 1.734], [7.082, 4.944, 3.853], [2.279, 10.254, 8.135]], "O": [[5.497, 6.36, 0.153], [1.241, 3.733, 5.07], [3.581, 7.693, 3.072], [8.242, 7.245, 0.612], [0.014, 7.363, 9.472], [0.159, 7.322, 1.892], [5.52, 4.946, 5.289], [6.826, 1.159, 0.772], [6.008, 8.826, 9.217], [1.908, 1.006, 6.561], [6.008, 7.567, 6.482], [9.18, 9.3, 5.08], [5.178, 9.119, 1.007], [3.469, 8.123, 7.965], [4.491, 3.824, 1.349], [6.17, 8.602, 3.814], [2.541, 5.158, 3.148], [5.548, 3.929, 9.584], [7.586, 3.379, 7.963], [2.349, 9.245, 10.326], [9.42, 1.787, 10.37], [0.039, 4.234, 1.898], [8.302, 1.329, 4.735], [5.577, 0.508, 3.406], [1.857, 3.628, 9.412], [4.261, 5.633, 7.997], [9.33, 1.969, 2.405], [0.735, 1.005, 3.86], [1.842, 2.334, 1.103], [7.343, 0.722, 8.916], [7.534, 4.431, 0.335], [5.732, 6.157, 2.849], [5.739, 2.147, 6.326], [8.442, 6.413, 3.146], [3.44, 3.293, 6.742], [8.893, 3.869, 4.421], [2.684, 10.656, 2.391], [9.029, 8.853, 7.999], [7.273, 6.028, 9.036], [0.858, 9.358, 6.957], [0.138, 6.841, 4.877], [8.3, 9.531, 2.465], [9.13, 6.345, 6.751], [2.81, 6.418, 0.081], [1.017, 0.658, 9.38], [10.544, 4.043, 7.338], [3.209, 6.559, 5.654], [0.874, 9.226, 3.824], [3.999, 10.033, 5.373], [4.257, 0.028, 8.407], [1.652, 6.208, 7.633], [6.97, 3.028, 3.082], [10.148, 4.845, 10.131], [6.925, 10.212, 6.299], [3.557, 2.525, 3.834], [0.328, 10.479, 1.499], [4.198, 1.275, 0.168], [9.302, 9.689, 10.508], [9.705, 1.038, 7.06]], "Si": [[1.155, 10.543, 2.927], [8.439, 2.492, 3.618], [3.216, 6.62, 7.312], [6.427, 5.249, 10.225]]}}, "structure_relaxed_by_dft": {"cubic_cell_side_angstrom": 10.773, "positions_angstrom": {"In": [[0.063, 0.002, 5.633], [2.275, 0.405, 0.313], [9.408, 5.629, 1.314], [7.287, 10.349, 4.179], [10.753, 7.569, 7.289], [7.581, 1.407, 6.842], [0.132, 3.007, 0.16], [5.454, 4.002, 7.307], [6.745, 7.828, 1.898], [9.687, 0.149, 8.863], [5.673, 10.71, 10.132], [0.361, 8.617, 0.245], [1.457, 3.047, 3.069], [4.151, 7.935, 10.115], [5.144, 9.404, 7.109], [7.423, 2.53, 10.021], [1.706, 7.084, 3.605], [7.96, 8.081, 9.57], [4.344, 9.647, 3.129], [1.271, 5.675, 9.628], [5.024, 7.062, 4.702], [9.682, 8.115, 3.439], [10.344, 4.919, 5.435], [8.928, 4.893, 8.335], [1.427, 2.867, 7.28], [3.605, 3.231, 10.388], [7.899, 8.219, 6.348], [3.94, 1.305, 5.578], [3.373, 4.359, 4.949], [5.219, 2.105, 2.204], [8.836, 0.341, 1.201], [3.965, 5.797, 1.737], [7.065, 4.94, 3.872], [2.28, 10.228, 8.098]], "O": [[5.495, 6.365, 0.173], [1.236, 3.719, 5.072], [3.569, 7.685, 3.046], [8.236, 7.221, 0.613], [10.768, 7.336, 9.441], [0.169, 7.297, 1.892], [5.509, 4.942, 5.302], [6.813, 1.157, 0.779], [5.992, 8.797, 9.195], [1.919, 0.99, 6.527], [5.99, 7.547, 6.471], [9.164, 9.289, 5.063], [5.171, 9.11, 1.002], [3.442, 8.127, 7.939], [4.491, 3.83, 1.34], [6.164, 8.584, 3.799], [2.534, 5.151, 3.156], [5.532, 3.928, 9.565], [7.565, 3.371, 7.941], [2.345, 9.209, 10.317], [9.399, 1.775, 10.332], [0.037, 4.219, 1.913], [8.304, 1.324, 4.718], [5.559, 0.52, 3.422], [1.839, 3.608, 9.39], [4.249, 5.645, 7.996], [9.317, 1.973, 2.379], [0.728, 1.018, 3.843], [1.847, 2.329, 1.101], [7.327, 0.708, 8.891], [7.517, 4.418, 0.346], [5.716, 6.135, 2.855], [5.727, 2.141, 6.311], [8.426, 6.402, 3.156], [3.431, 3.294, 6.758], [8.876, 3.865, 4.415], [2.684, 10.638, 2.38], [9.007, 8.839, 7.968], [7.253, 6.017, 9.018], [0.837, 9.344, 6.945], [0.138, 6.839, 4.89], [8.288, 9.507, 2.449], [9.083, 6.325, 6.728], [2.807, 6.376, 0.058], [1.021, 0.658, 9.344], [10.526, 4.043, 7.338], [3.193, 6.556, 5.637], [0.879, 9.214, 3.823], [3.986, 9.979, 5.361], [4.25, 0.035, 8.402], [1.639, 6.193, 7.608], [6.954, 3.029, 3.076], [10.115, 4.825, 10.124], [6.911, 10.196, 6.277], [3.554, 2.52, 3.825], [0.323, 10.457, 1.491], [4.199, 1.283, 0.168], [9.288, 9.657, 10.479], [9.699, 1.055, 7.038]], "Si": [[1.154, 10.529, 2.916], [8.428, 2.491, 3.6], [3.198, 6.619, 7.297], [6.411, 5.241, 10.213]]}}, "run_times": ["melt and quench on the learned potential PET-MAD-S 1.6 (with VASP's single points, to correct its pressure), 6 runs (97 to 102 atoms): 3,951 to 5,324 s each on 16 vCPUs (AMD EPYC).", "r²SCAN+rVV10 relaxation in VASP, 6 runs (97 to 102 atoms): 593 to 4,024 s each on 16 vCPUs (AMD EPYC).", "r²SCAN response to a field in VASP, 4 runs (97 to 102 atoms): 1,695 to 2,791 s each on 16 vCPUs (AMD EPYC).", "r²SCAN+rVV10 force constants in VASP, 4 runs (97 to 102 atoms): 780 to 1,705 s each on 16 vCPUs (AMD EPYC, Intel Xeon).", "r²SCAN+rVV10 elastic constants in VASP, 6 runs (97 to 102 atoms): 1,489 to 2,262 s each on 16 vCPUs (AMD EPYC).", "HSE06 levels in VASP, 4 runs (97 to 102 atoms): 200 to 378 s each on 16 vCPUs (AMD EPYC).", "r²SCAN optical spectrum in VASP, 4 runs (97 to 102 atoms): 1,106 to 1,934 s each on 16 vCPUs (AMD EPYC, Intel Xeon)."]}